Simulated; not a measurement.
{"formula": "K2S", "space_group": "Fm-3m", "property": "an error bar on a formation energy", "method": {"name": "BEEF-vdW's ensemble, starting from the crystal as relaxed in r²SCAN+rVV10", "program": "VASP 6.6.1", "settings": {"compare": "elements"}, "run_in": "BEEF-vdW", "as_run": ["Energies in BEEF-vdW, by VASP. Each spread is one standard deviation over its ensemble of functionals, with the structures and densities held.", "The crystal was relaxed again in BEEF-vdW, and its volume grew by 6.8%."], "by_quantity": ["formation energy: BEEF-vdW, with its ensemble's spread"], "in_general": "The crystal, its elements and competing phases are relaxed in BEEF-vdW, a trained functional with an ensemble of variants (Wellendorff et al., 2012). Of our 124 nonmagnetic compounds, 65% had a measured enthalpy within one spread. BEEF-vdW's formation enthalpies were 0.18 eV per atom too shallow for insulators, 0.12 for carbides, nitrides and borides, and about right for intermetallics. The spread misses errors that all variants share, as in NiO. VASP gives the energies, their parts, forces and stresses, and ASE makes the ensemble's members from the parts. Our own scripts step the structures to their minima, take differences between phases, and work out the members' spread and shares."}, "notes": ["Energies in BEEF-vdW, by VASP. Each spread is one standard deviation over its ensemble of functionals, with the structures and densities held.", "It wasn't set against any competing phase."], "values": {"formation_energy_in_BEEF-vdW_in_eV_per_atom": -1.13, "spread_of_the_formation_energy_over_BEEF-vdW's_ensemble_in_eV_per_atom": 0.183}, "structure": {"cell": {"a": 7.358}, "sites": [["K", "8c", 0.25, 0.25, 0.25], ["S", "4a", 0, 0, 0]], "relaxed_in": "r²SCAN+rVV10", "starting_structure": "a measured one from the Crystallography Open Database"}, "notes_on_the_results": {"notes": ["The crystal was relaxed again in BEEF-vdW, and its volume grew by 6.8%.", "Formation energy: −1.130 eV per atom, with a spread of 0.183, from bcc K (space group Im-3m) and orthorhombic S₈ (space group Fddd)."], "on_the_method": {"uncertainty_of_the_calculation": {"formation energy": "0.18 eV per atom"}}}, "run_times": {"this_calculation": ["VASP, BEEF-vdW single point (3 atoms, 4×4×4 k-mesh, light settings): 12 s on 16 vCPUs (AMD EPYC).", "The learned potential PET-OMat, finite-difference Hessian to precondition DFT's relaxation, 3 runs (3 atoms): 10 s each on 4 vCPUs (Intel Xeon), summing to 30 s.", "VASP, BEEF-vdW relaxation, 3 runs (3 atoms): from 50 s (4×4×4 k-mesh, 3 steps) to 74 s (4×4×4 k-mesh, 4 steps) on 16 vCPUs, summing to 3.1 min.", "VASP, BEEF-vdW single point with its error ensemble, 2 runs: 21 s (1 atom, 12×12×12 k-mesh) and 30 s (3 atoms, 6×6×6 k-mesh) on 16 vCPUs.", "VASP, BEEF-vdW single point with its error ensemble (32 atoms, 32 k-points): 2.8 min on 32 vCPUs (AMD EPYC).", "Together these used 2.6 vCPU-hours."]}}